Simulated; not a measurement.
{"material": "amorphous SiO₂/largely crystalline HfO₂ with an oxide layer of 75% U and 25% Te", "family": "dipole layers between amorphous silica and largely crystalline hafnia", "design": {"dopant": "Te", "codopant": "U", "share": 75}, "added_cations_1e14_per_cm2": {"Te": 1.81, "U": 5.44}, "method": "Learned potentials made this structure. NEP89 quenched the two films, and PET-MAD relaxed them, and then, with every mass set to 25 u, melted the middle of the stack at 5000 K, held it at 3200 K for 4.5 ps, cooled it to 1400 K in 9 ps and then to 100 K, and relaxed it. r²SCAN at 500 eV (PAW, Γ point, dipole correction) then relaxed it for up to 12 steps, towards 0.12 eV/Å. Atoms tagged 0 stayed where the potentials put them, and those tagged 2 moved as one body. The undoped stacks' and crystalline oxides' values were calculated beforehand in the DFT code, with the same PAW files. A threshold shift is the vacuum step of a blank, which is the same stack with a layer of HfO₂, less this stack's.", "check_against_measurements": "This method missed its check: for six elements, differences between mean shifts were 0.32 V off, where 0.25 was allowed and predicting no change gives 0.44. That supports a large change's direction, and not its size. The other quantities are unchecked. No measured shift was compared for Te. No measured shift was compared for U.", "limits": "There is no silicon channel, gate metal or fixed charge, and the layer was put at the interface by hand. The potentials have no explicit long-range electrostatics. PET-MAD's energies favour large dipoles more than r²SCAN's do, so it probably exaggerates differences between layers. The slab's free faces can set its gap. The melt's height is fixed by an assumed volume for each oxide, which the added thickness mostly repeats.", "note": "This is one small glass. Its step scatters from glass to glass by 0.6 to 1.2 V, depending on the layer, so only the mean of many is a prediction. A state's shares are as the DFT code divides it among the atoms, and another division would give other shares.", "zero_of_the_shifts": "The blank only adds HfO₂ to HfO₂, which should shift nothing, yet its vacuum step lies 0.26 ± 0.05 V from that of the stack with no layer, for an unknown cause. So the zero of these shifts is unsure by about that much, and those from the blank were mostly more negative than the measured ones.", "threshold_shift_of_all_cells_V": {"mean": -0.305, "standard_error": 0.071, "cells": 121, "mean_from_the_stack_with_no_layer": -0.029}, "r2SCAN": {"vacuum_step_hafnia_less_silica_eV": -0.128, "slab_gap_eV": 1.052, "highest_filled_state_shares": {"O": 0.95, "Si": 0.0, "Hf": 0.05, "U": 0.0, "Te": 0.0}, "lowest_empty_state_shares": {"O": 0.09, "Si": 0.0, "Hf": 0.0, "U": 0.91, "Te": 0.0}, "threshold_shift_V": -1.532, "largest_force_left_eV_per_angstrom": 0.094, "dopants": {"Te": {"effective_coordination_number": 3.11, "oxygen_bond_angstrom": 1.914, "share_of_its_oxygens_on_Si": 0.33, "share_of_its_oxygens_on_Hf": 0.33}, "U": {"effective_coordination_number": 4.08, "oxygen_bond_angstrom": 1.972, "share_of_its_oxygens_on_Si": 0.09, "share_of_its_oxygens_on_Hf": 0.3}}, "Si_O_Si_bridges": 46, "oxygens_on_one_Si": 4, "O_O_bonds": 0}, "structure_from_the_learned_potentials": {"cell_angstrom": [10.5, 10.5, 30.0], "elements": "O O O O O O Si O O O O Si O Si O O O O O O Si Si O O O Si O O Si Si O O Si O O O Si Si O O O Si O Si O Si O O O O O Si Si Si O O Si Si O Si O Si O Si O O O Si O O O Si O Hf Hf O O Hf O Hf Hf O O Hf O O Hf O O O O O Hf Hf Hf O O O O O O Hf O Hf O O O Hf O Hf O Hf Hf Hf O O Hf O O O O O O Hf O O O O O O O O Hf O O O Hf Hf O O Hf Hf O O U O U O O O O O O U Te O O O O Te U O O O O O O U O O U O O O", "tags": "011100101001001010101011100101000010110010110100011001110010010011011101122211221122222221111111222122221222111221111121211112221121122121222111111111111111111111111111111111", "positions_angstrom": [[5.513, 0.102, 5.346], [10.068, 0.643, 9.785], [8.089, 7.288, 11.863], [6.25, 7.109, 10.086], [1.048, 9.253, 6.109], [4.401, 6.578, 8.234], [4.319, 3.587, 9.458], [0.268, 1.223, 5.305], [8.174, 10.407, 11.903], [9.171, 1.807, 7.291], [7.974, 6.078, 5.177], [9.17, 0.956, 12.596], [6.774, 4.021, 6.155], [9.333, 6.546, 7.918], [1.443, 1.972, 14.741], [2.059, 8.61, 8.423], [6.662, 5.052, 14.949], [5.366, 3.629, 8.236], [9.38, 6.545, 9.569], [2.837, 3.448, 8.796], [5.1, 7.705, 9.142], [8.251, 4.642, 5.955], [2.421, 0.583, 19.157], [6.065, 8.955, 12.001], [4.424, 4.928, 10.394], [6.03, 10.327, 8.36], [4.247, 4.987, 6.192], [6.418, 0.108, 9.9], [10.263, 1.562, 8.443], [2.454, 8.536, 9.959], [8.074, 7.434, 7.364], [4.642, 2.486, 5.938], [9.298, 1.867, 5.671], [9.106, 3.44, 5.233], [10.319, 1.629, 16.653], [2.879, 0.58, 5.845], [6.602, 10.415, 11.512], [1.589, 5.937, 11.484], [4.71, 0.629, 7.819], [7.489, 8.835, 5.25], [6.815, 7.656, 17.883], [4.408, 0.924, 6.229], [1.985, 7.112, 10.483], [4.601, 2.144, 12.139], [7.22, 0.104, 7.306], [4.404, 5.199, 11.985], [5.75, 8.758, 8.123], [9.016, 5.047, 7.344], [2.831, 7.26, 6.289], [1.68, 1.928, 10.66], [1.794, 9.787, 10.712], [1.318, 0.357, 6.225], [1.547, 7.996, 7.016], [1.523, 3.274, 9.756], [4.514, 2.381, 10.522], [1.357, 4.551, 10.698], [7.268, 7.373, 5.93], [4.265, 6.544, 6.612], [5.923, 1.183, 12.272], [5.257, 3.793, 6.624], [1.049, 0.831, 7.762], [6.485, 7.424, 11.66], [5.643, 7.14, 5.97], [7.098, 10.354, 5.694], [9.126, 2.412, 11.842], [4.063, 8.537, 10.08], [0.276, 7.023, 7.298], [0.837, 0.566, 10.836], [8.617, 4.82, 11.512], [0.194, 3.066, 8.881], [8.124, 0.929, 5.033], [9.2, 6.298, 11.188], [2.274, 9.932, 21.399], [0.428, 2.007, 24.537], [0.429, 7.262, 24.535], [5.682, 3.161, 24.958], [0.222, 0.445, 12.363], [7.474, 6.202, 20.93], [9.183, 8.412, 24.96], [9.18, 9.847, 23.431], [9.122, 3.78, 19.549], [9.388, 3.98, 17.501], [2.174, 8.41, 24.961], [7.428, 7.264, 24.54], [7.428, 0.758, 22.95], [3.928, 0.758, 22.948], [2.179, 4.596, 23.438], [5.679, 8.412, 24.967], [9.179, 5.97, 24.908], [7.404, 5.124, 19.152], [2.02, 7.194, 20.754], [1.783, 9.478, 16.5], [2.731, 5.537, 17.429], [7.467, 0.726, 20.757], [3.676, 0.835, 20.806], [5.139, 0.019, 18.09], [7.432, 3.484, 23.143], [3.929, 6.009, 22.953], [0.432, 6.001, 22.955], [5.411, 3.439, 17.387], [0.43, 3.475, 23.146], [3.928, 7.26, 24.539], [5.676, 0.72, 24.905], [2.178, 9.845, 23.43], [3.289, 3.822, 15.595], [0.429, 8.725, 23.137], [2.182, 5.968, 24.909], [5.68, 4.601, 23.434], [10.107, 9.873, 14.847], [5.626, 3.853, 19.412], [1.988, 3.642, 17.923], [5.678, 9.849, 23.436], [9.183, 4.599, 23.437], [0.262, 7.061, 19.832], [3.927, 8.362, 19.188], [0.38, 4.944, 19.704], [0.624, 0.452, 20.727], [5.587, 10.361, 21.094], [2.177, 3.157, 24.966], [5.778, 2.338, 15.022], [3.929, 3.483, 23.149], [1.015, 7.367, 14.723], [9.231, 10.45, 21.313], [3.786, 6.415, 20.838], [9.574, 6.765, 18.024], [9.178, 0.718, 24.904], [3.93, 8.732, 23.15], [0.428, 0.751, 22.952], [0.57, 9.174, 19.488], [3.959, 5.312, 19.088], [7.428, 6.01, 22.956], [6.873, 10.16, 15.603], [2.291, 9.23, 18.447], [9.179, 3.16, 24.963], [5.677, 5.97, 24.908], [3.75, 0.722, 15.761], [7.429, 2.014, 24.533], [5.916, 8.819, 19.227], [7.428, 8.732, 23.149], [2.178, 0.715, 24.902], [3.928, 2.01, 24.534], [1.86, 3.472, 19.98], [10.443, 2.267, 19.857], [5.519, 6.315, 12.425], [0.13, 8.056, 16.119], [0.117, 6.402, 11.999], [0.403, 3.435, 16.266], [1.662, 7.152, 17.976], [1.033, 5.222, 16.114], [8.683, 1.424, 14.064], [2.808, 9.281, 13.704], [7.582, 1.538, 17.066], [2.582, 4.717, 21.305], [5.517, 1.19, 16.586], [7.944, 6.321, 17.147], [2.901, 5.672, 12.452], [4.264, 6.093, 16.328], [7.311, 2.551, 19.895], [9.03, 7.358, 20.724], [8.377, 3.696, 13.082], [5.007, 4.411, 15.345], [3.388, 1.454, 12.887], [8.818, 4.619, 21.324], [7.496, 10.023, 19.277], [9.79, 4.023, 14.238], [5.816, 7.422, 20.715], [4.794, 3.753, 12.722], [8.707, 0.308, 15.97], [8.682, 7.27, 15.618], [4.215, 2.58, 19.948], [2.177, 0.305, 14.356], [2.04, 1.975, 21.294], [5.667, 4.84, 21.234], [9.546, 9.262, 17.216]]}, "structure_after_r2SCAN": {"cell_angstrom": [10.5, 10.5, 30.0], "elements": "O O O O O O Si O O O O Si O Si O O O O O O Si Si O O O Si O O Si Si O O Si O O O Si Si O O O Si O Si O Si O O O O O Si Si Si O O Si Si O Si O Si O Si O O O Si O O O Si O Hf Hf O O Hf O Hf Hf O O Hf O O Hf O O O O O Hf Hf Hf O O O O O O Hf O Hf O O O Hf O Hf O Hf Hf Hf O O Hf O O O O O O Hf O O O O O O O O Hf O O O Hf Hf O O Hf Hf O O U O U O O O O O O U Te O O O O Te U O O O O O O U O O U O O O", "tags": "011100101001001010101011100101000010110010110100011001110010010011011101122211221122222221111111222122221222111221111121211112221121122121222111111111111111111111111111111111", "positions_angstrom": [[5.513, 0.102, 5.346], [10.062, 0.605, 9.761], [8.112, 7.289, 11.849], [6.273, 7.121, 10.07], [1.048, 9.253, 6.109], [4.401, 6.578, 8.234], [4.32, 3.594, 9.45], [0.268, 1.223, 5.305], [8.199, 10.416, 11.904], [9.171, 1.807, 7.291], [7.974, 6.078, 5.177], [9.201, 0.954, 12.606], [6.774, 4.021, 6.155], [9.333, 6.546, 7.918], [1.417, 1.844, 14.644], [2.059, 8.61, 8.423], [6.529, 5.08, 14.877], [5.366, 3.629, 8.236], [9.377, 6.538, 9.558], [2.837, 3.448, 8.796], [5.104, 7.703, 9.143], [8.251, 4.642, 5.955], [2.268, 0.652, 19.05], [6.089, 8.97, 11.985], [4.427, 4.946, 10.362], [6.03, 10.327, 8.36], [4.247, 4.987, 6.192], [6.437, 0.111, 9.891], [10.263, 1.562, 8.443], [2.442, 8.457, 9.956], [8.074, 7.434, 7.364], [4.642, 2.486, 5.938], [9.298, 1.867, 5.671], [9.106, 3.44, 5.233], [10.389, 1.625, 16.618], [2.879, 0.58, 5.845], [6.634, 10.429, 11.503], [1.605, 5.878, 11.472], [4.71, 0.629, 7.819], [7.489, 8.835, 5.25], [6.76, 7.643, 17.713], [4.408, 0.924, 6.229], [1.999, 6.988, 10.387], [4.641, 2.157, 12.113], [7.22, 0.104, 7.306], [4.423, 5.221, 11.945], [5.75, 8.758, 8.123], [9.016, 5.047, 7.344], [2.831, 7.26, 6.289], [1.72, 1.816, 10.596], [1.732, 9.663, 10.746], [1.318, 0.357, 6.225], [1.547, 7.996, 7.016], [1.546, 3.21, 9.774], [4.535, 2.388, 10.501], [1.401, 4.432, 10.793], [7.268, 7.373, 5.93], [4.265, 6.544, 6.612], [5.978, 1.22, 12.241], [5.257, 3.793, 6.624], [1.049, 0.831, 7.762], [6.51, 7.44, 11.644], [5.643, 7.14, 5.97], [7.098, 10.354, 5.694], [9.151, 2.404, 11.833], [4.05, 8.498, 10.095], [0.276, 7.023, 7.298], [0.829, 0.489, 10.812], [8.609, 4.812, 11.497], [0.2, 3.052, 8.909], [8.124, 0.929, 5.033], [9.206, 6.282, 11.174], [2.24, 9.885, 21.283], [0.375, 1.949, 24.446], [0.376, 7.204, 24.444], [5.628, 3.102, 24.867], [0.236, 0.42, 12.346], [7.419, 6.165, 20.841], [9.129, 8.353, 24.868], [9.126, 9.789, 23.34], [9.138, 3.776, 19.453], [9.424, 3.935, 17.346], [2.121, 8.351, 24.87], [7.375, 7.205, 24.449], [7.375, 0.699, 22.859], [3.875, 0.699, 22.857], [2.126, 4.538, 23.347], [5.626, 8.353, 24.876], [9.126, 5.911, 24.817], [7.366, 5.084, 19.055], [2.082, 7.127, 20.459], [1.631, 9.511, 16.238], [2.638, 5.598, 17.421], [7.415, 0.666, 20.652], [3.62, 0.767, 20.709], [5.254, 0.331, 18.132], [7.379, 3.426, 23.052], [3.876, 5.951, 22.862], [0.379, 5.942, 22.864], [5.396, 3.431, 17.27], [0.377, 3.416, 23.055], [3.875, 7.202, 24.448], [5.623, 0.661, 24.814], [2.125, 9.786, 23.339], [3.207, 3.737, 15.474], [0.376, 8.666, 23.046], [2.128, 5.909, 24.818], [5.627, 4.542, 23.343], [9.793, 9.704, 14.698], [5.599, 3.765, 19.336], [1.925, 3.634, 17.786], [5.625, 9.79, 23.345], [9.129, 4.54, 23.346], [0.219, 7.069, 19.67], [3.9, 8.693, 18.726], [0.372, 4.926, 19.568], [0.564, 0.414, 20.657], [5.538, 10.298, 20.977], [2.124, 3.098, 24.875], [5.719, 2.336, 14.911], [3.876, 3.424, 23.058], [0.979, 7.432, 14.452], [9.17, 10.41, 21.22], [3.753, 6.246, 20.794], [9.492, 6.696, 17.902], [9.125, 0.659, 24.812], [3.877, 8.673, 23.059], [0.375, 0.692, 22.861], [0.515, 9.162, 19.405], [3.926, 5.257, 18.981], [7.375, 5.952, 22.864], [6.818, 10.21, 15.629], [2.142, 9.355, 18.203], [9.126, 3.101, 24.872], [5.624, 5.911, 24.817], [3.702, 0.672, 15.799], [7.376, 1.955, 24.442], [5.856, 8.818, 19.072], [7.375, 8.673, 23.058], [2.124, 0.656, 24.811], [3.875, 1.951, 24.443], [1.86, 3.361, 19.88], [10.408, 2.248, 19.788], [5.533, 6.332, 12.388], [0.044, 7.92, 15.903], [0.136, 6.373, 11.955], [0.449, 3.42, 16.155], [1.556, 7.247, 17.785], [1.014, 5.259, 16.025], [8.732, 1.468, 14.07], [3.084, 9.284, 13.685], [7.687, 1.589, 16.958], [2.518, 4.631, 21.214], [5.525, 1.256, 16.509], [7.85, 6.244, 17.067], [2.93, 5.689, 12.44], [4.108, 6.08, 16.227], [7.249, 2.499, 19.789], [8.983, 7.285, 20.594], [8.405, 3.68, 13.06], [4.89, 4.408, 15.242], [3.435, 1.456, 12.85], [8.762, 4.574, 21.215], [7.48, 9.959, 19.173], [9.852, 4.052, 14.143], [5.711, 7.363, 20.49], [4.806, 3.774, 12.68], [8.725, 0.274, 15.966], [8.658, 7.054, 15.472], [4.105, 2.565, 19.842], [2.274, 0.233, 14.293], [2.005, 1.92, 21.244], [5.61, 4.78, 21.128], [9.529, 9.16, 17.095]]}, "run_times": ["melt and quench of 2 cells with the learned potential PET-MAD, 64 runs (174 atoms): 2,227 to 6,177 s each on 4 vCPUs (AMD EPYC, Intel Xeon).", "r²SCAN relaxation, 127 runs (174 atoms): 573 to 6,241 s each on 16 vCPUs (AMD EPYC, Intel Xeon).", "HSE06 single point, 4 runs (174 atoms): 844 to 1,177 s each on 16 vCPUs (AMD EPYC)."]}